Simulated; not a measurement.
{"formula": "C13H16O4", "space_group": "P-1", "property": "effective masses", "method": {"name": "r²SCAN+rVV10 without spin–orbit coupling or phonons, as the bare bands' conductivity masses, averaged over each edge's carriers at 300 K", "program": "The DFT code and BoltzTraP2 26.3.1"}, "notes": ["A carrier's mass is the harmonic mean over directions.", "The distance to the next band is the least at one k-point, among the states within 0.1 eV of the edge.", "A density-of-states mass gives the effective density of states at 300 K, and can lie under the conductivity mass where a band isn't parabolic.", "Values are capped at 50 mₑ. A heavier mass is only rough, and the interpolation's noise can make it far too light.", "Coordinates of k are in the reciprocal axes of the conventional cell.", "The remaining notes are on the crystal's structure and ground state.", "In a crystal of molecules, the gap in r²SCAN+rVV10 was typically 35 to 45% narrower than by G₀W₀ in our tests."], "caution": "Some of these results are doubtful; see the notes after them.", "structure": {"cell": {"a": 7.465, "b": 8.074, "c": 10.933, "alpha": 104.93, "beta": 97.76, "gamma": 113.43}, "sites": [["C", "2i", 0.0395, 0.2475, 0.2606], ["C", "2i", 0.0339, 0.2959, 0.9382], ["C", "2i", 0.0181, 0.3411, 0.6792], ["C", "2i", 0.0334, 0.7933, 0.8752], ["C", "2i", 0.0745, 0.8692, 0.678], ["C", "2i", 0.2087, 0.4378, 0.9093], ["C", "2i", 0.2032, 0.4618, 0.7928], ["C", "2i", 0.2216, 0.9479, 0.9455], ["C", "2i", 0.2642, 0.0243, 0.7486], ["C", "2i", 0.3368, 0.0619, 0.8821], ["C", "2i", 0.382, 0.6027, 0.7658], ["C", "2i", 0.392, 0.1455, 0.6841], ["C", "2i", 0.4289, 0.1866, 0.4806], ["H", "2i", -0.0013, 0.1473, 0.8825], ["H", "2i", -0.0105, 0.5852, 0.3909], ["H", "2i", 0.0158, 0.837, 0.5743], ["H", "2i", 0.0218, 0.2076, 0.6267], ["H", "2i", 0.1222, 0.6996, 0.2905], ["H", "2i", 0.1042, 0.6863, 0.0838], ["H", "2i", 0.2743, 0.4827, 0.2815], ["H", "2i", 0.2795, 0.9784, 0.0492], ["H", "2i", 0.346, 0.5186, 0.9898], ["H", "2i", 0.3535, 0.7209, 0.7525], ["H", "2i", 0.3501, 0.1004, 0.3779], ["H", "2i", 0.408, 0.5348, 0.6742], ["H", "2i", 0.4186, 0.8008, 0.4953], ["H", "2i", 0.4842, 0.1804, 0.9358], ["H", "2i", 0.4367, 0.3289, 0.5006], ["H", "2i", 0.5205, 0.6615, 0.8443], ["O", "2i", 0.0929, 0.3276, 0.0758], ["O", "2i", 0.2192, 0.3986, 0.3314], ["O", "2i", 0.3083, 0.0864, 0.5544], ["O", "2i", 0.4419, 0.7172, 0.2599]], "relaxed_in": "r²SCAN+rVV10", "starting_structure": "a measured one from the Crystallography Open Database"}, "values": {"electron_mass_mₑ": 14, "electron_masses_by_direction_mₑ": {"at 2° from c": 5.6, "at 11° from the normal to the bc plane": 34, "at 20° from b": "over 50"}, "electron_density_of_states_mass_mₑ": 11, "effective_density_of_conduction_states_at_300_K_per_cm3": 9.8e+20, "conduction_bottom_at": "Γ", "distance_to_the_next_conduction_band_eV": 0.0, "hole_mass_mₑ": 3.3, "hole_masses_by_direction_mₑ": {"at 2° from b": 1.2, "at 16° from the normal to the bc plane": 12, "normal to the ab plane": "over 50"}, "hole_density_of_states_mass_mₑ": 5.5, "effective_density_of_valence_states_at_300_K_per_cm3": 3.2e+20, "valence_top_at": "zone-boundary point k = (0, 0.5, −0.5)", "distance_to_the_next_valence_band_eV": 0.22}, "ground_state": {"method": "r²SCAN+rVV10", "program": "dft", "energy_above_hull_meV_per_atom": 186, "magnetic_order": "none"}, "notes_on_the_results": {"notes": ["Electrons, whose edge lies at Γ: 5.61 mₑ at 2° from c, 34.0 at 11° from the normal to the bc plane and 92 at 20° from b, with a harmonic mean of 13.7. Their density-of-states mass, with all bands and valleys, is 11.5 mₑ. At the edge's own wavevector, the next band lies 0.19 eV higher. Among the states within 0.1 eV of the edge, that vertical distance falls to zero.", "Holes, whose edge lies at the zone-boundary point k = (0, 0.5, −0.5): 1.21 mₑ at 2° from b, 11.6 at 16° from the normal to the bc plane and 780 normal to the ab plane, with a harmonic mean of 3.27. Their density-of-states mass, with all bands and valleys, is 5.46 mₑ. At the edge's own wavevector, the next band lies 0.26 eV lower. Among the states within 0.1 eV of the edge, that vertical distance falls to about 0.22 eV.", "HSE06 puts the valence top at zone-boundary point k = (0, 0.5, 0), so the holes' masses may differ from these.", "The remaining notes are on the crystal's structure and ground state.", "Its volume ends 10% smaller than in the measured structure from which it began. The calculation leaves out thermal and zero-point expansion."], "on_the_method": {"known_error": "We have no test on crystals of molecules or on bands as narrow as its electrons' and holes', whose masses depend strongly on the functional, and whose real carriers often hop as small polarons."}}, "run_times": {"this_property": ["r²SCAN+rVV10 single point with band energies, 6 runs (66 atoms, 18 k-points): from 8 s (bands at 2 k-points) to 44 s (bands at 320 k-points) on 16 vCPUs (AMD EPYC), summing to 2.7 min.", "BoltzTraP2, band interpolation and Boltzmann transport (66 atoms, 4 bands, 340 irreducible k-points): 5 s on 4 vCPUs (Intel Xeon).", "Together these used 43 vCPU-minutes."]}}